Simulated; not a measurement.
{"formula": "Hf8Pd3In", "space_group": "P4/mmm", "property": "relaxed structure and formation energy", "method": {"name": "r²SCAN", "program": "dft", "known_error": "On alloys and other crystals with few anions or none in our tests, it missed measured formation enthalpies by 0.05 eV per atom and volumes by 1.5% on average. Its competing phases and elements may have used any of our builds. Put on one zero, their energies agreed within 0.13 meV per atom in nine of ten, but about one magnetic run in fifty ended in another state."}, "notes": ["A learned potential took the relaxation's first steps, and DFT finished it. No distortion of lower symmetry was looked for, except any that an order of spins or orbitals brings, so the crystal may be unstable against one.", "The values with spin–orbit coupling rest on a further run, with no atom moved. All the others leave it out.", "The hull is built from a list of measured and predicted phases of these elements, in the same method. Most of those were relaxed by a learned potential and then loosely by DFT, which in a few left the potential's cell as it was.", "In our tests the cohesive energies of 22 transition metals missed by 0.4 eV per atom on average, and a compound carries its elements' errors in proportion.", "The states at the Fermi level are averaged over about 0.1 eV.", "A label such as Hf1 counts that element's sites, in the structure's order.", "The formation energy is relative to hcp Hf, fcc Pd (ferromagnetic in r²SCAN, unlike the real metal; the moments lower that metal by about 10 meV per Pd atom) and tetragonal In.", "Our list of phases has no other structure of this formula, so none was compared."], "structure": {"cell": {"a": 3.266, "c": 22.487}, "sites": [["Hf", "2g", 0, 0, 0.165], ["Hf", "2g", 0, 0, 0.3181], ["Hf", "2h", 0.5, 0.5, 0.0763], ["Hf", "2h", 0.5, 0.5, 0.4079], ["Pd", "1a", 0, 0, 0], ["Pd", "2h", 0.5, 0.5, 0.2425], ["In", "1b", 0, 0, 0.5]], "relaxed_in": "r²SCAN", "before_relaxation": {"source": "a guess, made by putting other elements into another crystal's structure, and relaxing or resizing it with learned potentials", "space_group": "P4/mmm", "cell": {"a": 3.254, "c": 22.627}, "sites": [["Hf", "2g", 0, 0, 0.1646], ["Hf", "2g", 0, 0, 0.3167], ["Hf", "2h", 0.5, 0.5, 0.0758], ["Hf", "2h", 0.5, 0.5, 0.4061], ["Pd", "1a", 0, 0, 0], ["Pd", "2h", 0.5, 0.5, 0.2408], ["In", "1b", 0, 0, 0.5]]}}, "values": {"formation_energy_eV_per_atom": -0.441, "energy_above_hull_meV_per_atom": 0, "cohesive_energy_eV_per_atom": 5.91, "band_gap_eV": 0.0, "states_at_fermi_level_per_eV_per_atom": 0.66, "unenhanced_sommerfeld_coefficient_mJ_per_K2_per_mol_of_atoms": 1.57, "density_g_per_cm3": 12.89, "volume_Å3_per_atom": 19.98, "magnetic_order": "none", "formation_energy_with_spin_orbit_eV_per_atom": -0.443, "band_gap_with_spin_orbit_eV": 0.0, "states_at_fermi_level_with_spin_orbit_per_eV_per_atom": 0.62, "dimensions_of_bonding": 3, "is_polar": false, "nearest_neighbours_Å": {"Hf–Pd": 2.87, "Hf–Hf": 3.05, "Hf–In": 3.1}, "neighbours": {"Hf1 and Hf3": "4 Pd at 2.88 to 2.89 Å and 9 Hf at 3.05 to 3.44 Å", "Hf2": "4 Pd at 2.87 Å and 9 Hf (4 at 3.07, 4 at 3.27 and 1 at 3.44 Å)", "Hf4": "8 Hf (4 at 3.07 and 4 at 3.27 Å) and 4 In at 3.10 Å", "Pd1 and Pd2": "8 Hf at 2.87 to 2.89 Å and 4 Pd at 3.27 Å", "In": "8 Hf at 3.10 Å and 4 In at 3.27 Å [cuboctahedron]"}, "lowest_mixture_of_other_formulas": [{"formula": "Hf2Pd", "space_group": "I4/mmm", "share_of_atoms": 0.65, "formation_energy_eV_per_atom": -0.514, "structure_is_from": "the Materials Project"}, {"formula": "Hf3In", "space_group": "I4/mmm", "share_of_atoms": 0.267, "formation_energy_eV_per_atom": -0.185, "structure_is_by_analogy": true}, {"formula": "Hf2Pd2In", "space_group": "P4_2/mnm", "share_of_atoms": 0.083, "formation_energy_eV_per_atom": -0.685, "structure_is_from": "the Materials Project"}], "energy_above_that_mixture_meV_per_atom": 0}, "notes_on_the_results": {"notes": ["The relaxed crystal is itself among the listed phases, one built by analogy with a form of Zr₈Pd₃Ag.", "No lower state came from starting with parallel spins."]}, "run_times": {"relaxation_and_ground_state": ["The learned potential PET-MAD, first guess at the structure, which DFT may not use (12 atoms): 15 s on 4 vCPUs (AMD EPYC).", "r²SCAN single point, 5 runs (12 atoms): from 13 s (128 k-points, light settings) to 31 s (484 k-points) on 4 vCPUs (AMD EPYC), summing to 97 s.", "r²SCAN relaxation, 2 runs (12 atoms): 21 s (162 k-points, 6 steps) and 30 s (484 k-points, 5 steps) on 16 vCPUs (AMD EPYC).", "r²SCAN single point with band energies (12 atoms, 196 k-points, bands at 100 k-points): 14 s on 16 vCPUs (Intel Xeon).", "r²SCAN single point with density of states (12 atoms, 98 k-points, 784-point k-mesh for the density of states): 14 s on 16 vCPUs (AMD EPYC).", "r²SCAN+SOC single point with density of states (12 atoms, 98 k-points, 784-point k-mesh for the density of states): 47 s on 16 vCPUs (AMD EPYC).", "Together these used 41 vCPU-minutes."]}}